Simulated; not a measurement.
{"formula": "IrPTe", "space_group": "Pbca", "property": "point defect", "of": {"defect": "O on P's site"}, "method": {"name": "r²SCAN supercell at one k-point, searched from several starting structures in PBEsol, corrected for its size, and set against HSE06's band edges", "program": "VASP 6.6.1, with our DFT code for the band edges and the permittivity, and pydefect 0.10.1 for the correction"}, "notes": ["Charges from +1 to −3 were calculated, in a supercell of 96 atoms whose images lie 12.2 Å apart. There, at one mean-value k-point, away from Γ, VASP relaxed 20 defect structures with PBEsol, and then, with r²SCAN, the best at each charge that the defect held. A relaxation stops, often at its first step in the second functional, once it is predicted to gain under 4 meV more in the first or 8 meV in the second, and that gain is counted. One that runs out of steps may have up to 50 meV left. The size correction (after Kumagai and Oba) uses a static permittivity of 20 to 24 by axis.", "This method has missed carriers that trap themselves on low-spin Co in its oxides, so it may miss one on Ir here, and a level near a band edge may in truth be deeper.", "O₂ is taken as no richer than at 1000 K and 1 bar, and all else is at 0 K.", "The remaining notes are on the crystal's structure and ground state.", "A real form can lie above another if it is made at high pressure or temperature. DFT can also misrank two forms, as r²SCAN puts rutile above anatase, and hcp Co above bcc."], "caution": "Some of these results are doubtful; see the notes after them.", "values": {"host_band_gap_eV": 1.53, "stable_charges": [1, 0, -1], "transition_levels": [{"charges": "+1/0", "above_valence_band_eV": 1.03, "below_conduction_band_eV": 0.5}, {"charges": "0/-1", "above_valence_band_eV": 1.19, "below_conduction_band_eV": 0.34}], "formation_energy_with_fermi_level_at_valence_band_top_eV": {"+1": 1.97, "0": 3.01, "-1": 4.2, "-2": 6.01, "-3": 7.97}, "formation_energy_with_fermi_level_in_mid_gap_eV": 2.74, "growth_for_these_energies": {"favours_the_defect": "most", "chemical_potentials_from_elements_at_0_K_eV": {"O": -2.49, "P": -1.18}, "in_equilibrium_with": ["the phases into which the crystal would decompose, in its place", "solid IrP₂ from the Materials Project", "solid Ir₂P from the Materials Project", "solid P₂O₅ from the Materials Project"]}, "unpaired_electrons": {"+1": 0, "0": 1, "-1": 0}, "capture_of_a_carrier": {"charge_before": 0, "captures": "hole", "zero_phonon_line_eV": 1.03, "relaxation_energy_eV": 0.16, "mean_phonon_energy_meV": 35, "huang_rhys_factor": 4.6, "classical_barrier_to_nonradiative_capture_eV": 1.18, "emission_peak_if_radiative_eV": 0.87, "emission_width_at_300_K_eV": 0.23}}, "structure": {"cell": {"a": 6.069, "b": 6.089, "c": 12.305}, "sites": [["Ir", "8c", 0.0209, 0.174, 0.1418], ["P", "8c", 0.123, 0.5455, 0.1898], ["Te", "8c", 0.1197, 0.2112, 0.9271]], "relaxed_in": "r²SCAN", "starting_structure": "a calculated one from the Materials Project"}, "ground_state": {"method": "r²SCAN", "program": "our DFT code", "energy_above_hull_meV_per_atom": 36, "magnetic_order": "none"}, "notes_on_the_results": {"notes": ["Aligned by the mean electrostatic potential, HSE06's valence-band top lies 0.38 eV below r²SCAN's, and its conduction-band bottom 0.10 eV above r²SCAN's, whose gap is 1.05 eV with the supercell's settings. These values leave out spin–orbit coupling, which hardly changes the ground state's gap. Unless it is said below, a deep level stays put while those edges move, so its depth changes by that edge's shift.", "At a charge of +1, it has 1 Te at 2.07 Å and 2 Ir at 2.29 to 2.43 Å, where P had 3 Ir at 2.37 to 2.42 Å and 1 Te at 2.54 Å (of which 1 Ir is now 2.83 Å away), and lies 0.4 Å off the site. At a charge of 0, with one unpaired electron and 53% of the atoms' spin on one Te, one O and three Ir, it has 1 Te at 2.19 Å and 2 Ir at 2.28 to 2.35 Å, where P had 3 Ir at 2.37 to 2.42 Å and 1 Te at 2.54 Å (of which 1 Ir is now 2.78 Å away), and lies 0.3 Å off the site. At a charge of −1, it has 3 Ir at 2.28 to 2.56 Å and 1 Te at 2.49 Å, where P had 3 Ir at 2.37 to 2.42 Å and 1 Te at 2.54 Å.", "These energies put the crystal 36 meV per atom above its competing phases of other formulas, so it is taken as level with them, which narrows the chemical potentials' range or fixes them.", "At a charge of 0 the defect can capture a hole from the valence-band top, which frees 1.03 eV. The atoms then move, by 1.6 amu^½ Å in mass-weighted distance, and give 0.16 eV to phonons, so the emission peaks at 0.87 eV. By the forces that set off that motion, the phonons' mean energy is 35 meV, and so the Huang–Rhys factor is 4.6. That makes the band 0.18 eV wide at half its height in the cold, and 0.23 eV at 300 K. The two states' parabolas cross 1.2 eV up, which is the classical barrier to capture without light. Any error in HSE06's gap passes into these energies. Stiff modes rule the phonons' mean energy, so the Huang–Rhys factor is a lower bound. In our tests in GaN, this method's emission peaks were 0.15 to 0.9 eV too low.", "At a charge of −2 and −3, where it isn't stable, the last carriers may be the band's own, which only so small a cell holds near the defect. The charge 0 is stable by only 0.08 eV, which is within this method's error, so it may not be stable at all. Only the nearest neighbours are listed, so longer bonds may be left out.", "The remaining notes are on the crystal's structure and ground state.", "Another structure of this formula, one built by analogy with a form of IrAsTe, in space group P2_13, lies 28 meV per atom below the crystal.", "Without spin–orbit coupling, a narrow gap in r²SCAN of a compound of Sb, Te, Hg or Tl can be too wide as well as too narrow."], "on_the_method": {"known_error": "Twenty donors' levels were 0.15 eV from measured ones on average, but the seven deeper than 0.1 eV were 0.4 off and the worst 1.4; formation energies were 0.5 eV off for Schottky and Frenkel pairs, nearly all in halides, and a like calculation of neutral oxygen vacancies was 0.8 eV off."}}, "run_times": {"this_property": ["Our DFT code, r²SCAN single point (24 atoms, 24 k-points): 15 s on 4 vCPUs (AMD EPYC).", "Our DFT code, HSE06 single point with band energies (24 atoms, 75 k-points, bands at 4 k-points): 6.2 min on 32 vCPUs (AMD EPYC).", "Our DFT code, r²SCAN single point with band energies (24 atoms, 75 k-points, bands at 4 k-points): 10 s on 16 vCPUs (AMD EPYC).", "Our DFT code, r²SCAN DFPT Γ-point phonons, permittivity and Born charges with their ground state (24 atoms, 48 k-points, further k-points of its own for the field's response): 3.3 min on 16 vCPUs (AMD EPYC).", "pydefect, finite-size charge corrections, 23 runs: 2 to 3 s each on 4 vCPUs, summing to 51 s.", "Its runs, timed or not, include those on the perfect crystal, and any on an element, but not those behind its hull of competing phases."]}}